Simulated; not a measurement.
{"formula": "KSrFeF6", "space_group": "P312", "property": "effective masses", "method": {"name": "r²SCAN+U without spin–orbit coupling or phonons, as the bare bands' conductivity masses, averaged over each edge's carriers at 300 K", "program": "The DFT code and BoltzTraP2 26.3.1"}, "notes": ["A carrier's mass is the harmonic mean over directions.", "The distance to the next band is the least at one k-point, among the states within 0.1 eV of the edge.", "The moments are held in their order, which a real crystal may have lost at 300 K. Another order, even of nearly the same energy, can halve or double a heavy mass.", "Values are capped at 50 mₑ. A heavier mass is only rough, and the interpolation's noise can make it far too light.", "These masses can depend strongly on the U, and with the same U two codes differed by a quarter in one of our tests. Real carriers in such a crystal may hop as small polarons, which are left out.", "The remaining notes are on the crystal's structure and ground state.", "In our tests on five chlorides and bromides, the gap in r²SCAN with a U was up to 1.5 eV too narrow. We have tested no fluoride, whose gap may be several eV too narrow.", "r²SCAN+U can choose the wrong magnetic order, or give one to a crystal that really has none."], "caution": "Some of these results are doubtful; see the notes after them.", "structure": {"cell": {"a": 5.854, "c": 4.993}, "sites": [["K", "1a", 0, 0, 0], ["Sr", "1d", "1/3", "2/3", 0.5], ["Fe", "1e", "2/3", "1/3", 0], ["F", "6l", 0.4095, 0.0457, 0.7755]], "relaxed_in": "r²SCAN+U (U = 2.5 eV on Fe)", "starting_structure": "a calculated one from the Alexandria database"}, "values": {"electron_mass_mₑ": "over 50", "electron_masses_by_direction_mₑ": {"in the ab plane": "over 50", "along c": "over 50"}, "electron_density_of_states_mass_mₑ": "over 50", "distance_to_the_next_conduction_band_of_its_spin_eV": 0.0, "hole_mass_mₑ": "over 50", "hole_masses_by_direction_mₑ": {"in the ab plane": "over 50", "along c": "over 50"}, "hole_density_of_states_mass_mₑ": 40, "effective_density_of_valence_states_at_300_K_per_cm3": 6.4e+21, "distance_to_the_next_valence_band_of_its_spin_eV": 0.0}, "ground_state": {"method": "r²SCAN+U", "program": "dft", "energy_above_hull_meV_per_atom": 82, "magnetic_order": "antiferromagnetic", "kind_of_order_is_decided_in_this_method": false}, "notes_on_the_results": {"notes": ["Electrons: 410 mₑ in the ab plane and over 100000 along c, with a harmonic mean of 620. Their density-of-states mass, with all bands and valleys, is 57 mₑ. At the edge's own wavevector, the next band of its spin lies 0.02 eV higher. Among the states within 0.1 eV of the edge, that vertical distance falls to zero.", "Holes: 400 mₑ in the ab plane and 600 along c, with a harmonic mean of 450. Their density-of-states mass, with all bands and valleys, is 40.0 mₑ. At the edge's own wavevector, the next band of its spin lies 0.03 eV lower. Among the states within 0.1 eV of the edge, that vertical distance falls to zero.", "The magnetic cell is twice as large as the crystal's primitive cell. That folds the bands, so the next band can be the same one, brought from another wavevector.", "The remaining notes are on the crystal's structure and ground state.", "The magnetic order is undecided, since the lowest states are too close to rank with confidence.", "The gap depends on the order: in r²SCAN+U and on the same k-points, another state, with a net moment of 5.0 μB per formula unit, has a gap that is 0.12 eV narrower."], "on_the_method": {"known_error": "We have no test on magnets or on bands as narrow as its electrons' and holes', whose masses depend strongly on the functional and the U, and whose real carriers often hop as small polarons."}}, "run_times": {"this_property": ["r²SCAN+U single point with band energies, 5 runs (18 atoms, 196 k-points, spin-polarised): from 12 s (bands at 40 k-points) to 1.8 min (bands at 320 k-points) on 16 vCPUs, summing to 4.3 min.", "BoltzTraP2, band interpolation and Boltzmann transport (18 atoms, 10 bands, 32 irreducible k-points): 5 s on 4 vCPUs (AMD EPYC).", "Together these used 70 vCPU-minutes."]}}